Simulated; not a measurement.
{"formula": "LiCa3OsO6", "space_group": "R-3c", "property": "relaxed structure and ground state", "method": {"name": "LDA", "program": "dft", "in_general": "The crystal is relaxed with density functional theory in a plane-wave PAW code, using LDA, the local density approximation, with spin. DFT starts from a learned potential's guess (PET-MAD or PET-OMat) where that lies near the starting structure, and from the starting structure too where the guess goes far. A few collinear magnetic orders are tried wherever a moment survives, and the relaxation keeps the starting symmetry unless such an order lowers it. All this is at 0 K, for perfectly ordered crystals, without zero-point energy, spin–orbit coupling, a Hubbard U or long-range dispersion forces.", "caveats": ["Its PAW files were made for PBE, and in tests two programs' LDA formation energies typically differed by 0.01 eV per atom, and by 0.02 in oxides."]}, "structure": {"cell": {"a": 9.066, "c": 10.551}, "sites": [["Li", "6a", 0, 0, 0.25], ["Ca", "18e", 0.3567, 0, 0.25], ["Os", "6b", 0, 0, 0], ["O", "36f", 0.0261, 0.1847, 0.3922]], "relaxed_in": "LDA", "starting_structure": "a measured one from the Crystallography Open Database", "before_relaxation": {"space_group": "R-3c", "cell": {"a": 9.274, "c": 10.78}, "sites": [["Li", "6a", 0, 0, 0.25], ["Ca", "18e", 0.3543, 0, 0.25], ["Os", "6b", 0, 0, 0], ["O", "36f", 0.0277, 0.1835, 0.3943]]}}, "values": {"volume_Å3_per_atom": 11.38, "density_g_per_cm3": 5.48, "formation_energy_eV_per_atom": -2.621, "band_gap_eV": 0.41, "least_direct_gap_eV": 0.41, "magnetic_order": "antiferromagnetic", "net_spin_moment_μB_per_formula_unit": 0.0, "largest_atomic_spin_moment_μB": 1.04}, "measured": ["Measured at 290 K: a = 9.274 Å and c = 10.780 Å (Shi et al., Journal of the American Chemical Society, 2010; COD 4102563). The relaxed volume is 6.5% smaller. In the measured cell, the relaxed fractional coordinates put every atom within 0.04 Å of its measured place."], "notes_on_the_results": {"notes": ["Relaxed LiCa₃OsO₆: space group R-3c, 22 atoms in the primitive cell, 11.38 Å³ per atom, 5.48 g/cm³", "Neighbours: Li has 6 O at 2.17 Å [distorted LiO₆ trigonal prism]. Ca has 8 O at 2.26 to 2.65 Å. Os has 6 O at 1.94 Å [OsO₆ octahedron]. O has 1 Os at 1.94 Å, 1 Li at 2.17 Å and 4 Ca at 2.26 to 2.65 Å. The shortest Li–Os distance is 2.64 Å, Ca–Os 3.05 Å, Li–Ca 3.23 Å and Ca–Ca 3.41 Å.", "Formation energy: −2.621 eV per atom, from bcc Li (space group Im-3m), fcc Ca (space group Fm-3m), hcp Os (space group P6_3/mmc) and O₂ molecules.", "Magnetism: antiferromagnetic, with no net moment. Spins are opposed in all of the Os–Os pairs at 5.28 Å and in all at 5.52 Å. The spins form alternating (101) layers, 3.1 Å apart. The moments within atomic spheres, whose radii are about 0.4 of each atom's shortest bond and so grow with it, are Os ±1.04, O ±0.10 μB.", "This is the lowest state found from nine collinear starts. On the structure relaxed from parallel spins, rougher runs with fewer k-points give the states these energies in meV per Os, by the share of Os–Os pairs that are opposed: this order (all at 5.29 Å, all at 5.52 Å and none at 6.31 Å), −145; all at 5.29 Å, 1/3 at 5.52 Å and 2/3 at 6.31 Å, −106; half at 5.29 Å, half at 5.52 Å and all at 6.31 Å, −99; half at 5.29 Å, half at 5.52 Å and 1/3 at 6.31 Å, −88; parallel, 0. With each relaxed and with the full k-points, this state lies 143 meV per Os below parallel spins. The list leaves out further states, from −66 up. In the list, the state at 0 is a metal.", "Band gap (LDA): 0.41 eV, direct, at the zone-boundary point k = (0.5, 0, 0.5). The valence bands are as high at the zone-boundary point k = (0, 1, 0.5), to within 0.01 eV. Here k is in the reciprocal axes of the conventional cell."]}, "run_times": {"this_calculation": ["The learned potential PET-MAD, first guess at the structure, which DFT may not use (22 atoms): 15 s on 4 vCPUs (Intel Xeon).", "LDA single point, 9 runs (22 atoms): from 17 s (108 k-points, light settings) to 32 s (54 k-points, spin-polarised, light settings) on 4 vCPUs (Intel Xeon), summing to 4.0 min.", "LDA single point, 6 runs (spin-polarised): from 10 s (44 atoms, 50 k-points, light settings) to 71 s (44 atoms, 64 k-points, light settings) on 16 vCPUs, summing to 2.6 min.", "LDA relaxation, 2 runs (22 atoms, spin-polarised, 5 steps): 13 s (108 k-points) and 18 s (160 k-points) on 16 vCPUs (Intel Xeon).", "LDA single point with band energies, 2 runs (22 atoms, 160 k-points, spin-polarised): 13 s (bands at 72 k-points) and 28 s (bands at 100 k-points) on 16 vCPUs.", "Together these used 77 vCPU-minutes."]}}